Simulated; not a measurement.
{"formula": "BiHgN", "space_group": "C2/m", "property": "phonon spectrum", "method": {"name": "harmonic phonons by finite displacements in r²SCAN+rVV10", "program": "Our DFT code for the forces and phonopy 4.13 for the dynamical matrices, with our own scripts for the force constants, their interpolation and the sums", "known_error": "In our tests of r²SCAN, 11 of 136 crystals with a measured structure had an imaginary mode, and in 7 crystals whose lowest mode was at 20i to 73i cm⁻¹, VASP's lay within 9 cm⁻¹ of it. Those tests had phonopy's usual interpolation, and not this one, which hasn't been tested against measurement. It's least sure for the softest sound waves, which it can make too stiff or too soft, above all in layers, chains or molecules."}, "notes": ["The electrons are smeared by 0.15 eV, which weakens any anomaly that comes from the Fermi surface.", "The zone's boundary is listed only where a wave doubles the cell.", "The k-points can move a metal's low modes far: in our tests a denser mesh raised one by half in one metal, and made a large imaginary one real in another.", "A negative frequency is an imaginary one.", "Wavevectors q are in the reciprocal axes of the conventional cell.", "The vibrations are calculated without spin–orbit coupling, which can shift them with such heavy atoms."], "caution": "Some of these results are doubtful; see the notes after them.", "values": {"has_imaginary_modes": null, "highest_frequency_cm-1": 2356, "optical_frequencies_at_gamma_cm-1": [11, 19, 31, 40, 48, 55, 58, 97, 106, 107, 108, 109, 120, 147, 2355], "frequencies_at_zone_boundary_cm-1": {"q = (1/2, 1/2, 1/2)": [-6, 8, 18, 29, 41, 42, 53, 58, 75, 79, 92, 104, 107, 117, 119, 120, 147, 2355], "q = (1, 0, 0)": [-3, 8, 12, 18, 42, 42, 54, 55, 75, 79, 93, 103, 106, 118, 119, 120, 149, 2356], "q = (1, 0, 1/2)": [7, 17, 22, 23, 39, 42, 52, 55, 75, 79, 95, 100, 106, 118, 120, 120, 145, 2355], "q = (1/2, 1/2, 0)": [9, 18, 20, 30, 40, 42, 52, 57, 75, 80, 95, 101, 107, 117, 119, 120, 145, 2355], "q = (0, 0, 1/2)": [10, 10, 15, 16, 16, 22, 39, 48, 55, 58, 96, 105, 107, 108, 109, 121, 147, 2355]}, "dispersion_cm-1": {"(ζ, 0, 0)": {"ζ = 0": [0, 0, 0, 11, 19, 31, 40, 48, 55, 58, 97, 106, 107, 108, 109, 120, 147, 2355], "ζ = 1/4*": [7, 8, 13, 26, 29, 31, 40, 47, 55, 58, 96, 107, 108, 110, 110, 120, 147, 2355], "ζ = 1/2*": [10, 14, 16, 24, 39, 44, 50, 52, 56, 56, 96, 107, 108, 114, 114, 120, 147, 2355], "ζ = 3/4*": [8, 11, 17, 18, 39, 43, 54, 55, 68, 70, 95, 105, 107, 117, 118, 120, 148, 2355], "ζ = 1": [-3, 8, 12, 18, 42, 42, 54, 55, 75, 79, 93, 103, 106, 118, 119, 120, 149, 2356]}, "(0, ζ, 0)": {"ζ = 0": [0, 0, 0, 11, 19, 31, 40, 48, 55, 58, 97, 106, 107, 108, 109, 120, 147, 2355], "ζ = 1/4*": [12, 13, 22, 27, 40, 42, 43, 49, 55, 57, 96, 108, 109, 111, 112, 120, 147, 2355], "ζ = 1/2*": [19, 26, 27, 30, 42, 43, 54, 55, 72, 74, 96, 101, 103, 119, 119, 120, 146, 2355], "ζ = 3/4*": [16, 22, 28, 29, 43, 44, 54, 54, 78, 81, 93, 98, 99, 119, 121, 122, 147, 2355], "ζ = 1": [-3, 8, 12, 18, 42, 42, 54, 55, 75, 79, 93, 103, 106, 118, 119, 120, 149, 2356]}, "(0, 0, ζ)": {"ζ = 0": [0, 0, 0, 11, 19, 31, 40, 48, 55, 58, 97, 106, 107, 108, 109, 120, 147, 2355], "ζ = 1/8*": [3, 4, 5, 11, 19, 30, 40, 48, 55, 58, 97, 106, 107, 108, 109, 120, 147, 2355], "ζ = 1/4*": [6, 7, 10, 13, 18, 27, 40, 48, 55, 58, 96, 106, 107, 108, 109, 120, 147, 2355], "ζ = 3/8*": [9, 9, 13, 15, 17, 24, 39, 48, 55, 58, 96, 106, 107, 108, 109, 121, 147, 2355], "ζ = 1/2": [10, 10, 15, 16, 16, 22, 39, 48, 55, 58, 96, 105, 107, 108, 109, 121, 147, 2355]}}, "density_of_states": {"bin_width_cm-1": 200, "percent_of_modes": [94, 0, 0, 0, 0, 0, 0, 0, 0, 0, 0, 6], "percent_imaginary": "<0.1"}, "mean_frequency_cm-1": null, "zero_point_energy_meV_per_atom": null, "vibrational_entropy_J_per_K_mol_atoms": null, "isochoric_heat_capacity_J_per_K_mol_atoms": null}, "structure": {"cell": {"a": 8.692, "b": 5.027, "c": 8.967, "beta": 108.29}, "sites": [["Bi", "4i", 0.0618, 0, 0.1754], ["Hg", "4i", 0.2713, 0, 0.8219], ["N", "4i", 0.4382, 0, 0.5036]], "relaxed_in": "r²SCAN+rVV10", "starting_structure": "a calculated one from the Open Quantum Materials Database"}, "ground_state": {"method": "r²SCAN+rVV10", "program": "our DFT code", "energy_above_hull_meV_per_atom": 152, "magnetic_order": "none"}, "notes_on_the_results": {"notes": ["The force constants are from frozen waves at 6 distinct wavevectors, on a superlattice that is at least 10 Å across. The softest waves were calculated again with more k-points. 3 further waves were calculated apart, and the interpolation doesn't use them.", "For the interpolation, each force constant is shared among its pair's periodic images, with weights that fall as the seventh power of their distance, and the shares are then adjusted to meet Born and Huang's conditions of rotational invariance and zero stress. That leaves the modes at the superlattice's own wavevectors as they were calculated.", "Calculated apart, the lowest mode is 7 cm⁻¹ at q = (1/2, 1/6, 1/3), where the interpolation gives 11, and 9 cm⁻¹ at q = (1/4, 1/4, −1/4), where the interpolation gives 10, and 12 cm⁻¹ at q = (1/2, 0, −1/4), where the interpolation gives 10.", "It isn't settled whether any mode is imaginary. The lowest calculated mode is 6i cm⁻¹ at q = (1/2, 1/2, 1/2). That mode's stiffness is within the calculation's noise of zero. It has 71% of its kinetic energy on Bi, 18% on N and 11% on Hg. N moves furthest.", "The sums over the modes don't count as values, since they need every mode to be real, which is in doubt. With every imaginary mode taken as a real one of the same size, the sums over the zone give a mean frequency of 198 cm⁻¹, a zero-point energy of 36.7 meV per atom, and at 298 K an entropy of 54.5 and a heat capacity of 23.3 J/(K·mol of atoms). The lowest gap in the spectrum runs from 82 to 92 cm⁻¹.", "It's calculated as a metal, without LO–TO splitting, so if the real crystal has a gap, the top of each band of modes may be too low.", "The dispersion's lines are in the reciprocal axes of the conventional cell, and run from Γ up to the wave that doubles the primitive cell. A point with * is interpolated, which is least sure for the lowest branches, and can make a real mode imaginary, or an imaginary one real.", "The remaining notes are on the crystal's structure and ground state.", "The crystal's relaxation began in space group P-1 with 6 atoms in the primitive cell, and ended within 0.03 Å of the higher symmetry of space group C2/m.", "The ground state's bands, in r²SCAN+rVV10, touch or overlap only slightly, and that functional can close a real gap."]}, "run_times": {"this_property": ["Our DFT code, r²SCAN+rVV10 single point, 113 runs: from 12 s (6 atoms, 480 k-points) to 5.5 min (36 atoms, 96 k-points) on 16 vCPUs, summing to 2.3 h.", "phonopy, phonon spectrum and thermal properties from given force constants (6 atoms): 2 s on 4 vCPUs (AMD EPYC).", "phonopy, phonon spectrum and thermal properties from given force constants (6 atoms): 1 s on 1 vCPU (Intel Xeon).", "phonopy, phonon density of states from given force constants (6 atoms): 1 s on 1 vCPU (Intel Xeon).", "phonopy, phonon dispersion from given force constants (6 atoms): 1 s on 1 vCPU (Intel Xeon).", "Together these used 36 vCPU-hours."]}}